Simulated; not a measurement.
{"formula": "Co2(SeO3)F2", "space_group": "Pnma", "property": "band gap", "method": {"name": "HSE06, without phonons or spin–orbit coupling", "program": "dft", "known_error": "In our tests on 44 magnetic insulators of 3d metals, HSE06 missed the measured gap, mostly an edge of absorption, by 0.7 eV on average, and was usually too wide."}, "notes": ["HSE06's band edges were sought on its k-mesh, at points where the ground state's bands lie at or near their edges, and where its own levels pointed to a narrower gap. So a place that symmetry doesn't fix is usually taken from those bands, and is only rough.", "Excitations within a partly filled d shell can absorb light far below this gap.", "Coordinates of k are in the reciprocal axes of the conventional cell.", "The remaining notes are on the crystal's structure and ground state.", "r²SCAN+U can choose the wrong magnetic order, or give one to a crystal that really has none."], "values": {"band_gap_eV": 4.85, "gap_type": "indirect", "valence_top_at": "zone-boundary point k = (0.5, 0, 0)", "conduction_bottom_at": "near k = (0, 0, 0.33)", "least_direct_gap_eV": 4.89, "least_direct_gap_at": "Γ", "sizes_of_the_largest_moments_within_atomic_spheres_μB": {"Co": 2.64}}, "structure": {"cell": {"a": 7.299, "b": 10, "c": 5.337}, "sites": [["Co", "8d", 0.0927, 0.0651, 0.2469], ["Se", "4c", 0.3162, 0.25, 0.6476], ["O", "4c", 0.164, 0.25, 0.3964], ["O", "8d", 0.0423, 0.6204, 0.0742], ["F", "8d", 0.1584, 0.5456, 0.5739]], "relaxed_in": "r²SCAN+U (U = 2.3 eV on Co)", "starting_structure": "a measured one from the Crystallography Open Database"}, "ground_state": {"method": "r²SCAN+U", "program": "dft", "energy_above_hull_meV_per_atom": 0, "band_gap_eV": 3.71, "magnetic_order": "antiferromagnetic"}, "run_times": {"this_property": ["HSE06 single point with band energies (32 atoms, 18 k-points, bands at 7 k-points, spin-polarised): 4.0 min on 16 vCPUs (AMD EPYC)."]}}